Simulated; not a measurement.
{"formula": "BaSr4Pt", "space_group": "C2/c", "property": "Bader charges", "method": {"name": "r²SCAN, with Bader's analysis of the density", "program": "our DFT code", "known_error": "In our tests on over 100 crystals, our DFT code's and VASP's mean charges of an element differed by 0.01 e in the median, and by about 0.3 e at most, in perchlorates, where our DFT code's match a calculation with all the electrons."}, "notes": ["Sites are numbered by element in the order of the structure's list, and are given only where an element's atoms differ by 0.05 e or more.", "A Bader charge is not an oxidation state: in a salt it's usually smaller, and in an alloy it also counts how the atoms share the space.", "Our own script averages the atoms' charges, and gives any maximum of the density on a bond between two like atoms of a non-metal or metalloid to those atoms.", "The values leave out spin–orbit coupling.", "The remaining notes are on the crystal's structure and ground state.", "r²SCAN can give a metal moments that are too large, or that the real one lacks, and can choose the wrong order."], "caution": "Some of these results are doubtful; see the notes after them.", "values": {"mean_charges_e": null}, "structure": {"cell": {"a": 19.737, "b": 7.543, "c": 8.322, "beta": 106.94}, "sites": [["Ba", "4e", 0, 0.0938, 0.25], ["Sr", "8f", 0.1062, 0.4057, 0.9448], ["Sr", "8f", 0.2046, 0.0716, 0.6604], ["Pt", "4c", 0.25, 0.25, 0]], "relaxed_in": "r²SCAN", "starting_structure": "a calculated one from the Alexandria database"}, "ground_state": {"method": "r²SCAN", "program": "our DFT code", "energy_above_hull_meV_per_atom": 18, "magnetic_order": "ferromagnetic", "kind_of_order_is_decided_in_this_method": false}, "notes_on_the_results": {"notes": ["A run for this analysis departs from the ground state's: a moment differs by 0.19 μB. So one of the two isn't converged, or they are in different states. For that reason its figures, which follow, don't count as the crystal's values.", "Bader charges, in e, as each element's mean: Ba +0.23, Sr +0.62 and Pt −2.72.", "Where an element's atoms differ, their charges by site are: Sr1 +0.34 and Sr2 +0.90.", "The atoms' regions have mean volumes, in Å³, of: Ba 60.0, Sr 43.6 and Pt 61.9.", "The remaining notes are on the crystal's structure and ground state.", "The magnetic order is undecided, since a rougher run with opposed spins, which are slight within the atomic spheres, ended near or below parallel spins and wasn't followed up."]}, "run_times": {"this_property": ["Our DFT code, r²SCAN single point with Bader charges (12 atoms, 240 k-points, spin-polarised): 3.9 min on 16 vCPUs (AMD EPYC)."]}}